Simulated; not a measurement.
{"formula": "MgCd4Se5", "space_group": "I-4", "property": "point defect", "of": {"defect": "N on Se's site", "site": ["Se", "8g", 0.0973, 0.8044, 0.757]}, "method": {"name": "r²SCAN+rVV10 supercell at one k-point, searched from several starting structures in PBEsol, corrected for its size, and set against HSE06's band edges", "program": "VASP 6.6.1, with our DFT code for the band edges and the permittivity, and pydefect 0.10.1 for the correction", "known_error": "Twenty-four acceptors' levels were 0.26 eV from measured ones on average, and mostly too deep, and localised holes were up to 0.8 eV too deep; formation energies were 0.5 eV off for Schottky and Frenkel pairs, nearly all in halides, and a like calculation of neutral oxygen vacancies was 0.8 eV off."}, "notes": ["N₂ is taken as no richer than at 1000 K and 1 bar, and all else is at 0 K.", "The remaining notes are on the crystal's structure and ground state.", "The gap in r²SCAN+rVV10 is typically 20 to 30% too narrow, by our tests."], "caution": "Some of these results are doubtful; see the notes after them.", "structure": {"cell": {"a": 9.589, "c": 6.065}, "sites": [["Mg", "2a", 0, 0, 0], ["Cd", "8g", 0.1003, 0.2984, 0.5008], ["Se", "2c", 0, 0.5, 0.25], ["Se", "8g", 0.0973, 0.8044, 0.757]], "relaxed_in": "r²SCAN+rVV10", "starting_structure": "a calculated one, made by putting other elements into a structure from the Materials Project or the Crystallography Open Database and relaxing it with the learned potential PET-OMat"}, "values": {"host_band_gap_eV": 1.94, "stable_charges": [2, 1, 0, -1], "transition_levels": [{"charges": "+2/+1", "above_valence_band_eV": 0.01, "below_conduction_band_eV": 1.94}, {"charges": "+1/0", "above_valence_band_eV": null, "below_conduction_band_eV": null}, {"charges": "0/-1", "above_valence_band_eV": 0.33, "below_conduction_band_eV": 1.61}], "formation_energy_with_fermi_level_at_valence_band_top_eV": {"+2": 3.35, "+1": 3.35, "0": 3.37, "-1": 3.71}, "formation_energy_with_fermi_level_in_mid_gap_eV": 2.74, "growth_for_these_energies": {"favours_the_defect": "most", "chemical_potentials_from_elements_at_0_K_eV": {"N": -1.03, "Se": -1.45}, "in_equilibrium_with": ["the phases into which the crystal would decompose, in its place", "elemental Cd", "N₂ gas at 1000 K and 1 bar", "solid CdSe from the Materials Project"]}, "unpaired_electrons": {"+2": 1, "+1": 0, "0": 1, "-1": 0}}, "ground_state": {"method": "r²SCAN+rVV10", "program": "our DFT code", "energy_above_hull_meV_per_atom": 6, "magnetic_order": "none"}, "notes_on_the_results": {"notes": ["Charges from +3 to −1 were calculated, in a supercell of 50 atoms whose images lie 9.6 Å apart. There, at one mean-value k-point, away from Γ, VASP relaxed 19 defect structures with PBEsol, and then, with r²SCAN+rVV10, the best at each charge that the defect held. A relaxation stops, often at its first step in the second functional, once it is predicted to gain under 4 meV more in the first or 8 meV in the second, and that gain is counted. One that runs out of steps may have up to 50 meV left. The size correction (after Kumagai and Oba) uses a static permittivity of 9.0. Of two sites it is on the one that is lowest at a charge of −1, by 0.27 eV in PBEsol. Its other charges were started only there, and on another site its levels may differ.", "Aligned by the mean electrostatic potential, HSE06's valence-band top lies 0.28 eV below r²SCAN+rVV10's, and its conduction-band bottom 0.21 eV above r²SCAN+rVV10's, whose gap is 1.45 eV with the supercell's settings. Unless it is said below, a deep level stays put while those edges move, so its depth changes by that edge's shift.", "The level (+1/0) isn't settled, since if the localised hole comes out too deep, it comes out too near the valence band. The crossing (+1/−1) doesn't depend on that, and lies 0.18 eV above the valence-band top. At the level (0/−1) the hole is localised on a single N (one with 3 Cd and 1 Mg neighbours), though it is at the point of spreading. Its energy is taken from the orbital that it empties, in the distorted cell with that orbital filled, since r²SCAN would spread it out, and moves with the valence-band top from r²SCAN to HSE06. In our tests holes that spread this far over their neighbours came out 0.2 to 0.3 eV too deep in a cell of the usual size. So this acceptor may really be shallow.", "At a charge of −1, it has 1 Mg at 2.00 Å and 3 Cd at 2.18 Å, where Se had 1 Mg at 2.56 Å and 3 Cd at 2.64 Å. At a charge of +1, it has 1 Se at 1.96 Å, 1 Mg at 2.04 Å and 2 Cd at 2.24 Å, where Se had 1 Mg at 2.56 Å and 3 Cd at 2.64 Å (of which 1 Cd is now 4.51 Å away), and lies 1.2 Å off the site, and one Se atom has moved 1.1 Å towards the defect's site. At a charge of +2, with one unpaired electron and 76% of the atoms' spin on one N and one Se, it has 1 Se at 1.85 Å, 1 Mg at 2.09 Å and 2 Cd at 2.31 to 2.34 Å, where Se had 1 Mg at 2.56 Å and 3 Cd at 2.64 Å (of which 1 Cd is now 4.64 Å away), and lies 1.3 Å off the site, and one Se atom has moved 1.3 Å towards the defect's site. At a charge of 0 the defect has the localised hole. 35% of its orbital is on one N, with 8% on one Cd and 7% on one Se nearby. The N's bond to Mg, of 2.00 Å, lengthens by 0.05 Å, and its 3 bonds to Cd, of 2.18 Å, lengthen by between 0.01 and 0.19 Å.", "These energies put the crystal 6 meV per atom above its competing phases of other formulas, which is within the functional's error, so it is taken as level with them, which narrows the chemical potentials' range or fixes them.", "The following capture's numbers are only for information, and aren't settled, since the carrier is loosely trapped, and in GaN such a one's emission came out 0.8 eV too low. At a charge of 0 the defect can capture an electron from the conduction-band bottom, which frees 1.61 eV. The atoms then move, by 2.9 amu^½ Å in mass-weighted distance, and give 0.30 eV to phonons, so the emission peaks at 1.30 eV. Of that relaxation, 0.09 eV is the correction for the cell's size, mostly for the ions' polarisation beyond it. The motion and its forces are only those within the cell. By the forces that set off that motion, the phonons' mean energy is 30 meV, and so the Huang–Rhys factor is 9.9. That makes the band 0.23 eV wide at half its height in the cold, and 0.31 eV at 300 K. The two states' parabolas cross 1.4 eV up, which is the classical barrier to capture without light. Any error in HSE06's gap passes into these energies.", "That near the valence-band top, and at so high a charge, (+2/+1) may not lie in the gap at all, given the error of the correction for the cell's size.", "These numbers aren't settled, and are only for information. Counted from the valence-band top, the runs put the level (+1/0) at 0.02 eV.", "The level (+2/+1) lies inside r²SCAN's own valence band, and would leave the gap if it moved with that edge to HSE06's. The charges +1 and 0 are stable by 0.15 eV at most, which is within this method's error, so they may not all be stable. Only the nearest neighbours are listed, so longer bonds may be left out."]}, "run_times": {"this_property": ["Our DFT code, r²SCAN single point, 2 runs (10 atoms): 7 s (32 k-points) and 14 s (160 k-points) on 4 vCPUs (AMD EPYC).", "Our DFT code, r²SCAN single point with band energies, 2 runs (10 atoms, 32 k-points): 7 s (bands at 3 k-points) and 23 s (bands at 45 k-points) on 4 vCPUs (AMD EPYC).", "Our DFT code, HSE06 single point (10 atoms, 45 k-points): 44 s on 16 vCPUs (Intel Xeon).", "Our DFT code, r²SCAN single point with band energies (10 atoms, 81 k-points, bands at 4 k-points): 11 s on 4 vCPUs (AMD EPYC).", "Our DFT code, r²SCAN DFPT Γ-point phonons, permittivity and Born charges with their ground state (10 atoms, 48 k-points, 192-point k-mesh for the density and further k-points of its own for the field's response): 6.6 min on 4 vCPUs (Intel Xeon Platinum 8488C).", "pydefect, finite-size charge corrections, 25 runs: 1 to 3 s each on 4 vCPUs, summing to 56 s.", "Its runs, timed or not, include those on the perfect crystal, and any on an element, but not those behind its hull of competing phases."]}}